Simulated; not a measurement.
{"formula": "Cu2PdSn", "space_group": "Pmmn", "property": "Bader charges", "method": {"name": "r²SCAN, with Bader's analysis of the density", "program": "our DFT code", "known_error": "In our tests on over 100 crystals, our DFT code's and VASP's mean charges of an element differed by 0.01 e in the median, and by about 0.3 e at most, in perchlorates, where our DFT code's match a calculation with all the electrons."}, "notes": ["A Bader charge is not an oxidation state: in a salt it's usually smaller, and in an alloy it also counts how the atoms share the space.", "Our own script averages the atoms' charges, and gives any maximum of the density on a bond between two like atoms of a non-metal or metalloid to those atoms.", "Electrons between the atoms, as in an electride, count as an atom's unless the density has a maximum there.", "The values leave out spin–orbit coupling."], "structure": {"origin_choice": 2, "cell": {"a": 4.411, "b": 5.515, "c": 4.832}, "sites": [["Cu", "4e", 0.25, 0.0019, 0.1506], ["Pd", "2a", 0.25, 0.25, 0.663], ["Sn", "2b", 0.25, 0.75, 0.6712]], "relaxed_in": "r²SCAN", "starting_structure": "a calculated one from the Open Quantum Materials Database"}, "values": {"mean_charges_e": {"Cu": 0.03, "Pd": -0.55, "Sn": 0.48}, "mean_basin_volumes_Å3": {"Cu": 12.4, "Pd": 17.1, "Sn": 16.9}}, "ground_state": {"method": "r²SCAN", "program": "our DFT code", "energy_above_hull_meV_per_atom": 75, "magnetic_order": "none"}, "run_times": {"this_property": ["Our DFT code, r²SCAN single point with Bader charges (8 atoms, 756 k-points): 35 s on 4 vCPUs (AMD EPYC)."]}}